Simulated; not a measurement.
{"property": "adsorption energy", "adsorbate": "ZnMe2", "adsorbate_name": "dimethylzinc", "adsorbate_formula": "C2H6Zn", "surface": "bare α-Al₂O₃(0001)", "series": ["Adsorption of ZnMe2 on bare oxides, changing the oxide", "Adsorption of ZnMe2 on α-Al₂O₃(0001), changing how the surface is ended"], "definition": "The energy of the slab with one adsorbate, less those of the relaxed clean slab and the free adsorbate, so that a negative one means binding. It has no zero-point, thermal or spin–orbit term.", "method": "Plane-wave PAW DFT, with a dipole correction and Gaussian smearing of 0.01 eV, extrapolated to none. r²SCAN+rVV10 relaxed the slabs at a cutoff of 570 eV with the Γ point. rev-vdW-DF2, RPBE-D3, HSE06-D3 and ωB97M-V are self-consistent single points on those structures, at 510 eV (570 for ωB97M-V). D3 is the dftd3 library's, with zero damping for RPBE and Becke–Johnson damping for HSE06. The free adsorbate is in a box, at Γ, relaxed from a conformer that the learned potential OrbMol chose. The DFT code's cutoffs are the middle of a smooth edge, and its single points have its search for lower electronic states. The slab's runs have no spin, and that with the adsorbate was tested for a magnetic state.", "slab": "The slab was cut from the bulk crystal, with 4 Al–O₃–Al layers, of which the lowest is held. Its back is bare and relaxed. Its cell has 56 Al and 84 O, and one adsorbate on one side, which is 0.73 per nm².", "search": "The learned potential PET-MAD with D3 proposed poses from 80 starts and 48 further moves, and a second search proposed other sites for a product. DFT took a few steps in 14 trials, and went on to relax 11. The search was for the whole molecule, and didn't look for its reactions, whose products may lie much lower. Starts were put in contact, so a barrier may lie between the gas and a structure here.", "known_errors": "Against 25 measured energies of small molecules on bare MgO, TiO₂ and ZnO, r²SCAN+rVV10 passed our check. It missed them by 0.12 eV on average (20% of their mean), always binding too strongly, and changes between like cases by 0.08 eV (23%). The other methods' errors in the energies were 9% in rev-vdW-DF2, 17% in RPBE-D3, 24% in HSE06-D3 and 19% in ωB97M-V. None of those adsorbates had Zn, so this case counts as unchecked. In 76 adsorptions of molecules on silicon and, less often, its oxide and nitride, mostly weak ones, the mean differences from our values corrected to CCSD(T) were 8% (0.05 eV) for r²SCAN+rVV10, 10% for rev-vdW-DF2, 12% for ωB97M-V, 15% for RPBE-D3 and 17% for HSE06-D3. In 70 random cases, two searches that were at least as thorough as this one differed by over 0.05 eV in five (by up to 1.2 eV, or about 50%), and in a sixth only one of them found a minimum with the molecule whole. So a lower structure is missed in a few per cent or more. In 25 cases, 1.3 to 2 times the area moved the energy by 0.02 eV on average (1%), and 0.19 at most. In 27 cases on nine crystalline faces, a slab half as thick again moved it by 0.01 eV on average (1%) and 0.08 at most, but on rutile TiO₂(110) the thickness moved it by up to 0.3 eV (12%).", "adsorption_energy_eV": {"r²SCAN+rVV10": -0.8, "rev-vdW-DF2": -0.66, "RPBE-D3": -0.66, "HSE06-D3": -0.88, "ωB97M-V": -0.78}, "agreement": "The 5 functionals agree on the sign. They span 0.22 eV, or 27% of r²SCAN+rVV10's value.", "lower_product_from_another_start": {"about": "So in r²SCAN+rVV10 the whole adsorbate is at best metastable. The barrier to this wasn't calculated and may be high, and other products may lie lower.", "binding": "It is split into CH3Zn (bonded to the surface's O) and CH3 (bonded to the surface's Al). Within the adsorbate 1 Zn–C bond opened. Within the slab 1 Al–O bond formed.", "energy_from_the_same_zero_eV": {"r²SCAN+rVV10": -2.13, "rev-vdW-DF2": -1.77, "RPBE-D3": -1.84, "HSE06-D3": -2.26, "ωB97M-V": -2.08}}, "log10_of_the_desorption_rate_per_s": {"about": "Only an estimate, which takes the binding energy for the barrier. Its prefactor of 1e16 per second is assumed, and could be off by two or three powers of ten. Each 0.1 eV of error in the energy is about another, and r²SCAN+rVV10 mostly binds too strongly, so the true rate is probably higher, and may lie outside the range. A reaction may come first.", "150 °C": {"r²SCAN+rVV10": 6, "range_over_the_functionals": [6, 8]}, "300 °C": {"r²SCAN+rVV10": 9, "range_over_the_functionals": [8, 10]}}, "in_r²SCAN+rVV10": {"geometry": {"about": "A bond here is a distance within 0.4 Å of the sum of two covalent radii, or 0.3 Å with H.", "binding": "1 of its C is bonded to 1 Al of the surface.", "bonds_to_the_surface": {"adsorbate C (which had bonds to 3 H and 1 Zn) to surface Al (which had bonds to 3 O)": {"ang": [2.22], "bond_index_ICOBI": [0.23]}}, "height_of_its_lowest_C_over_the_outermost_Al_and_O_ang": 2.6, "its_most_changed_bonds_free_and_adsorbed_ang": {"Zn–C": [[1.914, 1.932], [1.914, 1.904]]}, "largest_move_in_the_slab_but_for_H_ang": {"Al": 0.28}, "shortest_distance_to_its_periodic_images_ang": 10.81}, "parts_of_the_energy_eV": {"straining_the_slab": 0.23, "straining_the_adsorbate": 0.1, "joining_the_two_in_those_shapes": -1.13}, "rVV10's_term_within_the_whole_eV": -0.17, "bader_charges_e": {"net_on_the_adsorbate's_atoms": 0.04, "at_its_closest_bonds_before_and_after": {"adsorbate C (which had bonds to 3 H and 1 Zn)": [-0.37, -0.62], "surface Al (which had bonds to 3 O)": [2.55, 2.56]}}, "dipole_of_the_free_adsorbate_debye": 0.0, "shift_of_the_vacuum_level_on_adsorption_eV": -0.78, "structure": {"about": "In Å, from the slab's nearest atom, with z along the outward normal.", "cell_ang": [[12.576, 0.0, 0.0], [-6.288, 10.891, 0.0], [0.0, 0.0, 28.0]], "adsorbate": ["Zn 0.06 0.02 4.15", "C 0.11 0.04 6.06", "H 1.04 -0.40 6.42", "H -0.72 -0.53 6.47", "H 0.05 1.06 6.43", "C 0.02 0.00 2.22", "H 0.30 -1.02 1.95", "H -1.02 0.26 1.96", "H 0.75 0.77 1.93"], "nearest_atoms_of_the_slab": ["Al 0.00 0.00 0.00", "O -0.27 1.63 -0.44", "O 1.55 -0.58 -0.44", "O -1.28 -1.05 -0.43", "O 2.29 2.04 -0.40", "O 0.62 -3.00 -0.40", "O -2.91 0.96 -0.40", "Al 2.67 0.52 -1.28", "Al -0.89 -2.57 -1.28", "Al -1.78 2.06 -1.28"]}}, "orbital_levels_from_the_vacuum_eV": {"about": "A thin slab's edges differ from a thick crystal's, and may be those of either face. An empty level within 1.2 eV of the vacuum is left out.", "r²SCAN+rVV10": {"clean_slab_over_the_whole_zone": {"highest_filled": -6.63, "lowest_empty": -1.29}, "free_adsorbate": {"highest_filled": -6.28}, "with_the_adsorbate_on_the_mesh": {"highest_filled": -5.83, "shares_of_those_on_the_adsorbate": [0.0]}}, "HSE06": {"clean_slab_over_the_whole_zone": {"highest_filled": -7.37}, "free_adsorbate": {"highest_filled": -6.83}, "with_the_adsorbate_on_the_mesh": {"highest_filled": -6.6, "shares_of_those_on_the_adsorbate": [0.0]}}}, "runs_below": "They are those on the slab with its adsorbate, and any that ran out of memory. The references' had like inputs, and are left out with their warnings. The first steps were stopped after six on purpose, which the DFT code can call a failure.", "run_times": ["search for poses with the learned potential PET-MAD-S 1.6.0 and D3 (149 atoms): 986 s on 16 vCPUs (Intel Xeon).", "r²SCAN+rVV10 first steps from several poses in the DFT code, 5 runs (149 atoms): 75 to 314 s each on 8 vCPUs (AMD EPYC).", "r²SCAN+rVV10 relaxation, 11 runs (149 atoms): 30 to 366 s each on 8 vCPUs (AMD EPYC, Intel Xeon).", "relaxations with a learned potential, and not DFT (149 atoms): 52 s on one shared H100.", "r²SCAN+rVV10 single point, 2 runs (149 atoms): 87 to 177 s each on 8 vCPUs (AMD EPYC).", "rev-vdW-DF2 and RPBE single points, 2 runs (149 atoms): 38 to 79 s each on 8 vCPUs (AMD EPYC, Intel Xeon).", "HSE06 single point, 2 runs (149 atoms): 13 to 20 s each on one H200.", "ωB97M-V single point, 2 runs (149 atoms): 19 s each on one H200."]}